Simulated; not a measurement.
{"formula": "CaSc2Zr3N6", "space_group": "C2/m", "property": "orbital make-up of the electronic states", "method": {"name": "r²SCAN, with Löwdin's projections of the states", "program": "our DFT code", "known_error": "In our tests on 61 crystals, our DFT code and VASP agreed within 0.05 eV on a centre and 1 point on a share nine times in ten, but another choice of orbitals often changes a share by 10 to 60% of itself, and typically moves a centre by 0.1 eV, or by 0.3 for an early metal's d and 0.7 for a metal's p."}, "notes": ["Our DFT code projects the states on free atoms' orbitals, made orthogonal by Löwdin's method, and our own script averages over energy, so counts and shares are approximate.", "A shell's centre is the mean energy of the middle 80% of its filled states, over all its element's atoms, and its marks are the means around their 10% and 90% points. Its count includes its share of the bonds, so a formally empty shell has one too.", "What a shell has below the lowest energy that is counted, as in the 2s bands of N, O and F, is left out, so its count can be short.", "Energies are from the Fermi level, and states are counted down to −12 eV. A shell may have gaps between its marks, so its centre is a mean and needn't be a level. Weight in a distant band can pull a mark far out, and the centre too.", "Densities of states are of both spins, and are converged to about 5%, except beside narrow peaks and in dips. Those at the Fermi level are averaged over about 0.1 eV, so beside a steep edge they take in its tail.", "The rest of the states lies in shells that aren't named, such as most elements' outer s, or in no orbital, as between the atoms. Most metals' empty p shells aren't projected on, so their neighbours' counts and shares take in part of that weight.", "The empty d shell of Ca is projected on for the shares, and not for the counts.", "The d shells of Ca and Sc are wide enough to take in part of the neighbours' states, so their weight in the filled states and at the Fermi level can be too high."], "values": {"filled_shells": {"Sc 3d": {"electrons_per_atom": 1.5, "centre_eV": -3.81, "lower_mark_eV": -5.7, "upper_mark_eV": -0.6}, "Zr 4d": {"electrons_per_atom": 2.2, "centre_eV": -4.37, "lower_mark_eV": -6.0, "upper_mark_eV": -1.1}, "N 2p": {"electrons_per_atom": 4.3, "centre_eV": -4.3, "lower_mark_eV": -5.8, "upper_mark_eV": -2.9}}, "states_at_the_fermi_level_per_eV_per_atom": 0.2, "mean_states_per_eV_per_atom_in_ranges_from_the_fermi_level": {"−1.5 to 0 eV": 0.11, "−0.3 to 0 eV": 0.19, "0 to 0.3 eV": 0.21, "0 to 1.5 eV": 0.29}, "shares_at_the_fermi_level_percent": {"Zr 4d": 48, "Sc 3d": 26, "N 2p": 18, "Ca 3d": 5, "the rest": 3}, "states_at_the_fermi_level_per_eV_per_atom_of_its_element": {"Ca 3d": 0.13, "Sc 3d": 0.32, "Zr 4d": 0.39, "N 2p": 0.072}}, "structure": {"cell": {"a": 14.182, "b": 3.243, "c": 6.532, "beta": 103.45}, "sites": [["Ca", "2a", 0, 0, 0], ["Sc", "4i", 0.3323, 0, 0.6651], ["Zr", "2c", 0, 0, 0.5], ["Zr", "4i", 0.3331, 0, 0.1673], ["N", "4i", 0.1671, 0, 0.5837], ["N", "4i", 0.1732, 0, 0.0854], ["N", "4i", 0.499, 0, 0.2687]], "relaxed_in": "r²SCAN", "starting_structure": "a calculated one from the Alexandria database"}, "ground_state": {"method": "r²SCAN", "program": "our DFT code", "energy_above_hull_meV_per_atom": 28, "magnetic_order": "none"}, "notes_on_the_results": {"notes": ["Within 1.5 eV of the Fermi level the density of states, per eV and atom and averaged over about 0.1 eV, is highest (0.40) at the upper end of that range. Within 1.5 eV of the Fermi level it is lowest (0.033) at the lower end of that range."]}, "run_times": {"this_property": ["Our DFT code, r²SCAN single point with density of states, 2 runs (12 atoms, 726 k-points, 4,851-point k-mesh for the density of states): 58 to 61 s each on 16 vCPUs.", "Of these, the runs added for the analysis of the shells (methods run: r²SCAN) used 15 vCPU-minutes.", "Of these, the runs added for the analysis of the Fermi level (methods run: r²SCAN) used 16 vCPU-minutes.", "A calculation may also rest on runs that weren't added for it."]}}